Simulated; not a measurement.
{"material": "amorphous Ta₂O₅ on InSb", "family": "amorphous insulators on silicon, germanium and other cubic channels", "design": {"channel": "InSb", "host": "Ta", "guest": null, "share": 0.1, "nitrogen": 0}, "what": "one periodic stack of amorphous Ta₂O₅ and InSb(001), with two interfaces", "formula": "In48Ta48O132Sb40", "method": "A stack is periodic, with two abrupt interfaces on InSb(001), and has no native oxide, interlayer, hydrogen or fixed charge. Both of the channel's faces end in In. The insulator has just enough extra anions to take the electrons of the faces' cut bonds. The insulator was melted and quenched between the faces by the learned potential PET-MAD, with every mass set to 25 u, under restraints that keep the channel whole, its back bonds free of anions, the anions apart and the film unpolarised. Then r²SCAN relaxed it for up to about eight steps at one k-point, with the channel's inner planes held, and lined up the two sides by the potentials at their atoms. The insulator's edges are medians over 6 cells of the glass alone, which PET-MAD quenched and r²SCAN relaxed. They are from PBE0 with 1/ε∞ of exact exchange, in one snapshot of PET-MAD's zero-point and 300 K vibrations. The channel's edges are HSE06's at r²SCAN's lattice, with the valence edge raised as spin–orbit coupling raises r²SCAN's. The code is our DFT code, but for the channel's lattice and spin–orbit shift and the glass's ε∞, which are VASP's.", "check_against_measurements": {"summary": "This method failed its check, against internal photoemission from one group on 12 channels and photoemission from seven groups on silicon. Between channels, a change in the insulator's conduction edge over the channel's valence edge was 0.68 eV off (root mean square), where 0.5 was allowed and predicting no change gives 0.70. A change of insulator was 0.69 eV off for electrons, against 0.64, and 0.87 for holes, against 0.92. Without silica, both were about twice as far off as predicting no change. Against internal photoemission, the conduction edges of insulators other than silica lay 0.5 eV too low on silicon, on average, and 0.5 eV too high on germanium. Barriers for holes were 0.7 eV too high on average, and Al₂O₃'s and HfO₂'s on silicon 0.9 to 2.3 eV too high. Nine of the alloy channels weren't compared, SiGe among them. The channel's gap, which the barrier for electrons subtracts, is unchecked, as are the density, the permittivity and the bonds.", "properties": {}}, "caveats": ["The potential feels no long-range field, and it sets where the ions near the interface end up, and so the interface's dipole. Melting eight pairs again in r²SCAN moved their mean barriers by up to 0.7 eV, and the standard errors leave that out.", "A stack has a gap if r²SCAN gives it over 0.3 eV at its one k-point. The others are averaged in, and the mean is unsound if they are the majority.", "By our own rule, a cell is partly crystallised if its cations' strongest Bragg peak is over half a perfect crystal's. Glassy ones have 0.15 to 0.4 of it, and some lie between.", "The hybrid's gaps of these glasses can miss those of real films by about 2 eV either way. Silica's is 9.9 eV against a measured 8.9 (Afanas'ev and Stesmans, 2000)."], "caution": "Some of these results are doubtful; see the notes after them.", "this_stack": {"electron_barrier_ev": 2.707, "hole_barrier_ev": 2.956, "r2scan_gap_at_one_k_point_ev": 1.025}, "mean_of_all_stacks": {"electron_barrier_ev": 2.352, "hole_barrier_ev": 3.311, "percent_with_a_gap": 100.0}, "partly_crystallised": false, "strongest_bragg_peak_of_the_cations": 0.207, "mean_atom_of_the_channel_faces": {"bonds_to_insulator_anions": 2.25, "bonds_to_insulator_cations": 0.062, "bonds_along_the_face": 0.0, "share_with_under_four_bonds": 0.062}, "largest_force_left_ev_angstrom": 0.064, "quench_ps": 13.8, "structure_from_learned_potential": {"lattice_angstrom": [[13.113, 0.0, 0.0], [0.0, 13.113, 0.0], [0.0, 0.0, 34.184]], "sites_fractional": [["In", 0.0391, 0.989, 0.4795], ["In", 0.204, 0.2238, 0.4657], ["In", 0.9693, 0.4518, 0.4841], ["In", 0.2434, 0.7792, 0.4851], ["In", 0.4581, 0.9641, 0.4763], ["In", 0.7709, 0.2506, 0.4835], ["In", 0.5183, 0.5093, 0.4708], ["In", 0.7221, 0.7128, 0.4597], ["Sb", 0.1042, 0.3774, 0.4262], ["Sb", 0.3615, 0.1131, 0.4295], ["Sb", 0.1196, 0.8563, 0.4237], ["Sb", 0.3648, 0.6314, 0.4367], ["Sb", 0.6261, 0.3565, 0.4316], ["Sb", 0.879, 0.1085, 0.4369], ["Sb", 0.6107, 0.8729, 0.4289], ["Sb", 0.8828, 0.6044, 0.4304], ["In", 0.9852, 0.2373, 0.3833], ["In", 0.2418, 0.9916, 0.3809], ["In", 0.9865, 0.7365, 0.3803], ["In", 0.2504, 0.5022, 0.385], ["In", 0.4934, 0.2445, 0.3839], ["In", 0.7503, 0.0013, 0.3849], ["In", 0.4891, 0.7401, 0.3827], ["In", 0.7425, 0.4904, 0.3838], ["Sb", 0.125, 0.125, 0.3356], ["Sb", 0.375, 0.375, 0.3356], ["Sb", 0.125, 0.625, 0.3356], ["Sb", 0.375, 0.875, 0.3356], ["Sb", 0.625, 0.125, 0.3356], ["Sb", 0.875, 0.375, 0.3356], ["Sb", 0.625, 0.625, 0.3356], ["Sb", 0.875, 0.875, 0.3356], ["In", 0.0, 0.0, 0.2877], ["In", 0.25, 0.25, 0.2877], ["In", 0.0, 0.5, 0.2877], ["In", 0.25, 0.75, 0.2877], ["In", 0.5, 0.0, 0.2877], ["In", 0.75, 0.25, 0.2877], ["In", 0.5, 0.5, 0.2877], ["In", 0.75, 0.75, 0.2877], ["Sb", 0.125, 0.375, 0.2398], ["Sb", 0.375, 0.125, 0.2398], ["Sb", 0.125, 0.875, 0.2398], ["Sb", 0.375, 0.625, 0.2398], ["Sb", 0.625, 0.375, 0.2398], ["Sb", 0.875, 0.125, 0.2398], ["Sb", 0.625, 0.875, 0.2398], ["Sb", 0.875, 0.625, 0.2398], ["In", 0.0, 0.25, 0.1918], ["In", 0.25, 0.0, 0.1918], ["In", 0.0, 0.75, 0.1918], ["In", 0.25, 0.5, 0.1918], ["In", 0.5, 0.25, 0.1918], ["In", 0.75, 0.0, 0.1918], ["In", 0.5, 0.75, 0.1918], ["In", 0.75, 0.5, 0.1918], ["Sb", 0.125, 0.125, 0.1438], ["Sb", 0.375, 0.375, 0.1438], ["Sb", 0.125, 0.625, 0.1438], ["Sb", 0.375, 0.875, 0.1438], ["Sb", 0.625, 0.125, 0.1438], ["Sb", 0.875, 0.375, 0.1438], ["Sb", 0.625, 0.625, 0.1438], ["Sb", 0.875, 0.875, 0.1438], ["In", 0.999, 0.0025, 0.0962], ["In", 0.2506, 0.2497, 0.0955], ["In", 0.0004, 0.5056, 0.0936], ["In", 0.2551, 0.7453, 0.0962], ["In", 0.5028, 0.9957, 0.0913], ["In", 0.7499, 0.2496, 0.1001], ["In", 0.5042, 0.4983, 0.096], ["In", 0.7431, 0.7583, 0.0946], ["Sb", 0.1319, 0.3808, 0.0453], ["Sb", 0.3744, 0.1294, 0.0452], ["Sb", 0.1099, 0.8561, 0.0536], ["Sb", 0.3749, 0.613, 0.0485], ["Sb", 0.6396, 0.376, 0.0518], ["Sb", 0.8818, 0.1465, 0.0528], ["Sb", 0.6219, 0.8679, 0.0387], ["Sb", 0.8776, 0.6447, 0.0453], ["In", 0.0024, 0.2703, 0.9939], ["In", 0.2272, 0.9942, 0.0126], ["In", 0.9376, 0.8048, 0.992], ["In", 0.2871, 0.4587, 0.9947], ["In", 0.4942, 0.2765, 0.0036], ["In", 0.7499, 0.0277, 0.007], ["In", 0.5144, 0.6985, 0.9929], ["In", 0.7564, 0.5104, 0.0025], ["O", 0.6455, 0.7999, 0.6351], ["O", 0.3111, 0.6127, 0.8744], ["O", 0.2256, 0.7611, 0.9203], ["Ta", 0.9068, 0.9638, 0.8227], ["O", 0.3652, 0.0346, 0.5706], ["O", 0.3443, 0.2158, 0.7663], ["O", 0.5647, 0.5892, 0.5973], ["O", 0.7388, 0.6145, 0.7157], ["O", 0.1663, 0.3262, 0.7958], ["O", 0.7017, 0.682, 0.7905], ["O", 0.5199, 0.1543, 0.5873], ["O", 0.7875, 0.6361, 0.5538], ["O", 0.4496, 0.2022, 0.8302], ["Ta", 0.8807, 0.2161, 0.6091], ["O", 0.249, 0.837, 0.6547], ["O", 0.6996, 0.4624, 0.5674], ["O", 0.018, 0.9158, 0.7872], ["Ta", 0.2956, 0.7298, 0.6214], ["O", 0.3912, 0.5307, 0.733], ["O", 0.1756, 0.8637, 0.7249], ["Ta", 0.4922, 0.1742, 0.7756], ["Ta", 0.6819, 0.7162, 0.6812], ["O", 0.7638, 0.3159, 0.821], ["O", 0.7581, 0.6766, 0.8768], ["O", 0.385, 0.3974, 0.5649], ["O", 0.9838, 0.9217, 0.6145], ["O", 0.7353, 0.2227, 0.6024], ["O", 0.59, 0.7907, 0.8513], ["Ta", 0.7191, 0.3987, 0.8645], ["Ta", 0.4733, 0.8705, 0.841], ["O", 0.499, 0.86, 0.7834], ["O", 0.1757, 0.6786, 0.5244], ["O", 0.3565, 0.6591, 0.664], ["O", 0.4659, 0.0137, 0.83], ["Ta", 0.9468, 0.4658, 0.9181], ["O", 0.2953, 0.5151, 0.8081], ["Ta", 0.003, 0.0412, 0.9627], ["Ta", 0.1522, 0.0699, 0.8641], ["Ta", 0.8893, 0.7329, 0.8907], ["O", 0.8138, 0.076, 0.8237], ["Ta", 0.1329, 0.8686, 0.9153], ["O", 0.0322, 0.6961, 0.758], ["Ta", 0.651, 0.6593, 0.8385], ["O", 0.8697, 0.5552, 0.7756], ["O", 0.52, 0.5962, 0.8312], ["Ta", 0.3991, 0.9355, 0.9487], ["O", 0.404, 0.4816, 0.6367], ["O", 0.2591, 0.5777, 0.9561], ["O", 0.618, 0.5626, 0.9795], ["O", 0.2446, 0.8304, 0.5792], ["O", 0.7571, 0.275, 0.901], ["O", 0.1726, 0.9243, 0.5073], ["O", 0.4468, 0.2067, 0.6576], ["O", 0.1376, 0.5982, 0.8217], ["O", 0.6573, 0.4733, 0.9087], ["O", 0.6727, 0.2111, 0.5269], ["O", 0.4511, 0.4437, 0.8987], ["O", 0.5871, 0.3484, 0.626], ["O", 0.2472, 0.0521, 0.7311], ["Ta", 0.7255, 0.5375, 0.761], ["O", 0.5919, 0.7969, 0.7129], ["Ta", 0.45, 0.5314, 0.7862], ["O", 0.8476, 0.374, 0.4991], ["Ta", 0.5475, 0.293, 0.6795], ["O", 0.863, 0.452, 0.9612], ["O", 0.0213, 0.5324, 0.5297], ["O", 0.9204, 0.167, 0.5561], ["O", 0.0343, 0.4532, 0.7972], ["O", 0.0973, 0.0909, 0.998], ["O", 0.9579, 0.6053, 0.9129], ["O", 0.7447, 0.4072, 0.7404], ["O", 0.4847, 0.0519, 0.7495], ["O", 0.0939, 0.4405, 0.8762], ["O", 0.5836, 0.9581, 0.581], ["Ta", 0.6194, 0.0976, 0.5522], ["O", 0.4439, 0.9405, 0.9982], ["Ta", 0.563, 0.8242, 0.5924], ["O", 0.3267, 0.0418, 0.6487], ["O", 0.6086, 0.7401, 0.5506], ["O", 0.8297, 0.93, 0.7724], ["O", 0.298, 0.2335, 0.5962], ["O", 0.9408, 0.1649, 0.9536], ["Ta", 0.5206, 0.9125, 0.7341], ["Ta", 0.0651, 0.1404, 0.5555], ["Ta", 0.332, 0.6629, 0.9251], ["O", 0.8755, 0.3526, 0.5976], ["O", 0.1397, 0.2045, 0.8915], ["O", 0.2947, 0.0803, 0.8728], ["Ta", 0.0218, 0.3171, 0.7681], ["O", 0.4306, 0.0742, 0.9365], ["O", 0.1781, 0.9264, 0.867], ["Ta", 0.2517, 0.3431, 0.5607], ["O", 0.1048, 0.2244, 0.7373], ["O", 0.0588, 0.8846, 0.9648], ["Ta", 0.8564, 0.7028, 0.5929], ["Ta", 0.9909, 0.5995, 0.7975], ["O", 0.0071, 0.0409, 0.8466], ["O", 0.9745, 0.9877, 0.5362], ["O", 0.6349, 0.1671, 0.7916], ["O", 0.7523, 0.0233, 0.5478], ["O", 0.6483, 0.6014, 0.491], ["Ta", 0.8684, 0.9765, 0.5729], ["O", 0.9911, 0.6665, 0.5866], ["O", 0.2497, 0.3466, 0.9509], ["O", 0.4304, 0.8019, 0.6074], ["O", 0.8889, 0.2328, 0.6654], ["Ta", 0.6508, 0.2063, 0.9232], ["Ta", 0.7756, 0.1933, 0.7948], ["O", 0.8882, 0.9628, 0.9838], ["O", 0.8576, 0.7721, 0.9408], ["O", 0.827, 0.8374, 0.5773], ["O", 0.4671, 0.6038, 0.9391], ["O", 0.3582, 0.7899, 0.8465], ["O", 0.7901, 0.8173, 0.6995], ["O", 0.7945, 0.6716, 0.6396], ["O", 0.1784, 0.6524, 0.611], ["Ta", 0.9963, 0.0243, 0.6496], ["O", 0.5787, 0.5295, 0.7616], ["O", 0.0797, 0.0231, 0.9159], ["O", 0.5137, 0.5217, 0.5321], ["O", 0.1961, 0.7829, 0.8041], ["Ta", 0.7935, 0.9442, 0.721], ["O", 0.5773, 0.3123, 0.9503], ["Ta", 0.4474, 0.5519, 0.6832], ["O", 0.0257, 0.1424, 0.6171], ["O", 0.3606, 0.8789, 0.5111], ["O", 0.8489, 0.0579, 0.6184], ["O", 0.5881, 0.3279, 0.8638], ["Ta", 0.2173, 0.1601, 0.7627], ["O", 0.124, 0.0046, 0.6708], ["O", 0.1174, 0.2687, 0.5625], ["Ta", 0.7207, 0.3707, 0.6091], ["O", 0.1893, 0.4716, 0.5685], ["O", 0.9414, 0.6698, 0.8382], ["Ta", 0.443, 0.337, 0.8607], ["Ta", 0.4375, 0.5221, 0.5849], ["O", 0.6932, 0.1219, 0.963], ["O", 0.546, 0.0541, 0.5106], ["O", 0.9406, 0.2367, 0.7968], ["O", 0.5891, 0.1208, 0.8869], ["O", 0.1618, 0.0417, 0.5714], ["O", 0.4608, 0.9289, 0.8937], ["Ta", 0.6423, 0.591, 0.5491], ["O", 0.2693, 0.3708, 0.8643], ["O", 0.255, 0.9448, 0.9527], ["O", 0.8665, 0.8639, 0.8574], ["Ta", 0.1148, 0.5998, 0.5617], ["O", 0.0442, 0.3632, 0.9397], ["O", 0.6568, 0.9828, 0.7208], ["O", 0.0984, 0.1352, 0.4998], ["Ta", 0.1712, 0.3353, 0.9073], ["O", 0.7042, 0.5094, 0.8276], ["O", 0.4418, 0.4209, 0.9832], ["O", 0.8641, 0.4327, 0.8771], ["O", 0.0286, 0.795, 0.8938], ["O", 0.5196, 0.2627, 0.7348], ["Ta", 0.8073, 0.3112, 0.7015], ["O", 0.903, 0.007, 0.6934], ["O", 0.5666, 0.6277, 0.6754], ["O", 0.9396, 0.3592, 0.7273], ["Ta", 0.3907, 0.1356, 0.612], ["Ta", 0.538, 0.4732, 0.9419], ["O", 0.4473, 0.3991, 0.8081], ["O", 0.3778, 0.6695, 0.7855], ["Ta", 0.1043, 0.8197, 0.7666], ["O", 0.2684, 0.3103, 0.5095], ["O", 0.5269, 0.4287, 0.6915], ["O", 0.4107, 0.2365, 0.8979], ["O", 0.8039, 0.1973, 0.7416], ["Ta", 0.2633, 0.9538, 0.6857], ["O", 0.7714, 0.4079, 0.6595], ["O", 0.3981, 0.9058, 0.7062], ["Ta", 0.4399, 0.0961, 0.8788], ["O", 0.4122, 0.7801, 0.9487], ["O", 0.1722, 0.1043, 0.8097], ["Ta", 0.1775, 0.4455, 0.8268], ["Ta", 0.2618, 0.9452, 0.5516], ["O", 0.68, 0.244, 0.686], ["Ta", 0.2806, 0.6718, 0.8236], ["O", 0.3544, 0.6306, 0.5783]]}, "structure_after_r2scan": {"lattice_angstrom": [[13.113, 0.0, 0.0], [0.0, 13.113, 0.0], [0.0, 0.0, 34.184]], "sites_fractional": [["In", 0.0466, 0.9895, 0.481], ["In", 0.2127, 0.2265, 0.4668], ["In", 0.9671, 0.4598, 0.4861], ["In", 0.2475, 0.777, 0.4861], ["In", 0.4594, 0.9629, 0.476], ["In", 0.7806, 0.2519, 0.4861], ["In", 0.5281, 0.5104, 0.4713], ["In", 0.728, 0.7235, 0.4633], ["Sb", 0.1059, 0.3786, 0.4292], ["Sb", 0.3658, 0.1146, 0.4297], ["Sb", 0.1252, 0.8565, 0.4245], ["Sb", 0.3699, 0.6291, 0.4383], ["Sb", 0.6328, 0.3552, 0.4332], ["Sb", 0.885, 0.1096, 0.4384], ["Sb", 0.6123, 0.874, 0.4286], ["Sb", 0.8843, 0.6111, 0.4317], ["In", 0.989, 0.2403, 0.384], ["In", 0.2442, 0.994, 0.381], ["In", 0.99, 0.7397, 0.3805], ["In", 0.2504, 0.5018, 0.386], ["In", 0.4977, 0.2482, 0.3841], ["In", 0.7535, 0.0046, 0.3854], ["In", 0.4898, 0.7394, 0.3829], ["In", 0.7443, 0.4928, 0.3846], ["Sb", 0.125, 0.125, 0.3356], ["Sb", 0.375, 0.375, 0.3356], ["Sb", 0.125, 0.625, 0.3356], ["Sb", 0.375, 0.875, 0.3356], ["Sb", 0.625, 0.125, 0.3356], ["Sb", 0.875, 0.375, 0.3356], ["Sb", 0.625, 0.625, 0.3356], ["Sb", 0.875, 0.875, 0.3356], ["In", 0.0, 0.0, 0.2877], ["In", 0.25, 0.25, 0.2877], ["In", 0.0, 0.5, 0.2877], ["In", 0.25, 0.75, 0.2877], ["In", 0.5, 0.0, 0.2877], ["In", 0.75, 0.25, 0.2877], ["In", 0.5, 0.5, 0.2877], ["In", 0.75, 0.75, 0.2877], ["Sb", 0.125, 0.375, 0.2398], ["Sb", 0.375, 0.125, 0.2398], ["Sb", 0.125, 0.875, 0.2398], ["Sb", 0.375, 0.625, 0.2398], ["Sb", 0.625, 0.375, 0.2398], ["Sb", 0.875, 0.125, 0.2398], ["Sb", 0.625, 0.875, 0.2398], ["Sb", 0.875, 0.625, 0.2398], ["In", 0.0, 0.25, 0.1918], ["In", 0.25, 0.0, 0.1918], ["In", 0.0, 0.75, 0.1918], ["In", 0.25, 0.5, 0.1918], ["In", 0.5, 0.25, 0.1918], ["In", 0.75, 0.0, 0.1918], ["In", 0.5, 0.75, 0.1918], ["In", 0.75, 0.5, 0.1918], ["Sb", 0.125, 0.125, 0.1438], ["Sb", 0.375, 0.375, 0.1438], ["Sb", 0.125, 0.625, 0.1438], ["Sb", 0.375, 0.875, 0.1438], ["Sb", 0.625, 0.125, 0.1438], ["Sb", 0.875, 0.375, 0.1438], ["Sb", 0.625, 0.625, 0.1438], ["Sb", 0.875, 0.875, 0.1438], ["In", 0.001, 0.0006, 0.0965], ["In", 0.2494, 0.2509, 0.0954], ["In", 0.001, 0.505, 0.0938], ["In", 0.2558, 0.744, 0.0964], ["In", 0.5032, 0.9952, 0.0912], ["In", 0.7502, 0.2497, 0.1003], ["In", 0.5037, 0.4992, 0.0961], ["In", 0.7446, 0.7573, 0.0943], ["Sb", 0.1309, 0.3812, 0.0449], ["Sb", 0.3761, 0.1324, 0.0452], ["Sb", 0.1115, 0.8555, 0.0526], ["Sb", 0.378, 0.617, 0.0476], ["Sb", 0.6399, 0.3756, 0.0516], ["Sb", 0.8849, 0.1479, 0.0531], ["Sb", 0.6251, 0.8703, 0.0385], ["Sb", 0.8812, 0.645, 0.0453], ["In", 0.0002, 0.2724, 0.9935], ["In", 0.2271, 0.0008, 0.0139], ["In", 0.9408, 0.809, 0.9929], ["In", 0.2907, 0.4592, 0.9962], ["In", 0.4956, 0.2769, 0.0029], ["In", 0.7527, 0.0318, 0.0068], ["In", 0.5213, 0.7029, 0.9929], ["In", 0.7597, 0.509, 0.0035], ["O", 0.6558, 0.7909, 0.6366], ["O", 0.3143, 0.6185, 0.8761], ["O", 0.2297, 0.7633, 0.9264], ["Ta", 0.9139, 0.9621, 0.8234], ["O", 0.3723, 0.0349, 0.5695], ["O", 0.3581, 0.2103, 0.7694], ["O", 0.5712, 0.6064, 0.5961], ["O", 0.7515, 0.6111, 0.719], ["O", 0.1795, 0.3236, 0.7972], ["O", 0.71, 0.6822, 0.7919], ["O", 0.5329, 0.1463, 0.5887], ["O", 0.8015, 0.6291, 0.5555], ["O", 0.4602, 0.2026, 0.8335], ["Ta", 0.8925, 0.2235, 0.6083], ["O", 0.2572, 0.8334, 0.6566], ["O", 0.7009, 0.4653, 0.5725], ["O", 0.0175, 0.9058, 0.7868], ["Ta", 0.3058, 0.7278, 0.6228], ["O", 0.399, 0.5316, 0.7345], ["O", 0.1816, 0.8658, 0.7257], ["Ta", 0.5045, 0.1643, 0.7794], ["Ta", 0.6946, 0.7101, 0.6836], ["O", 0.7714, 0.3153, 0.8231], ["O", 0.7691, 0.6755, 0.8773], ["O", 0.4028, 0.3986, 0.5646], ["O", 0.9909, 0.9234, 0.6169], ["O", 0.7471, 0.2281, 0.6028], ["O", 0.5998, 0.7932, 0.8528], ["Ta", 0.7275, 0.3996, 0.8667], ["Ta", 0.4839, 0.8723, 0.8409], ["O", 0.5072, 0.8556, 0.7839], ["O", 0.1809, 0.6775, 0.5263], ["O", 0.3697, 0.6571, 0.6651], ["O", 0.4797, 0.0166, 0.8298], ["Ta", 0.9546, 0.4672, 0.9197], ["O", 0.3091, 0.515, 0.8114], ["Ta", 0.005, 0.0438, 0.9618], ["Ta", 0.163, 0.0696, 0.8648], ["Ta", 0.8997, 0.733, 0.8909], ["O", 0.8268, 0.0788, 0.8283], ["Ta", 0.1397, 0.8706, 0.9169], ["O", 0.0426, 0.6898, 0.7577], ["Ta", 0.6595, 0.6608, 0.8396], ["O", 0.8785, 0.5489, 0.7793], ["O", 0.5283, 0.5982, 0.8318], ["Ta", 0.4039, 0.9364, 0.95], ["O", 0.42, 0.4837, 0.6362], ["O", 0.2613, 0.5734, 0.9558], ["O", 0.6231, 0.5666, 0.9803], ["O", 0.2542, 0.8294, 0.5813], ["O", 0.7659, 0.2786, 0.9033], ["O", 0.1737, 0.9184, 0.5103], ["O", 0.4609, 0.1938, 0.6596], ["O", 0.1486, 0.5953, 0.8217], ["O", 0.6645, 0.4763, 0.91], ["O", 0.6818, 0.1995, 0.5276], ["O", 0.4603, 0.4482, 0.899], ["O", 0.5968, 0.3458, 0.6307], ["O", 0.258, 0.0531, 0.7311], ["Ta", 0.7357, 0.5314, 0.7639], ["O", 0.5987, 0.7886, 0.7137], ["Ta", 0.4596, 0.5304, 0.7872], ["O", 0.8427, 0.3843, 0.5012], ["Ta", 0.556, 0.283, 0.6823], ["O", 0.8711, 0.4523, 0.9628], ["O", 0.0307, 0.5271, 0.5332], ["O", 0.9357, 0.189, 0.555], ["O", 0.0484, 0.4513, 0.7975], ["O", 0.0958, 0.0923, 0.9985], ["O", 0.9674, 0.6065, 0.9146], ["O", 0.7541, 0.4023, 0.7428], ["O", 0.4952, 0.044, 0.752], ["O", 0.1069, 0.4408, 0.8769], ["O", 0.5941, 0.9496, 0.584], ["Ta", 0.6282, 0.0865, 0.5526], ["O", 0.4501, 0.9396, 0.9991], ["Ta", 0.575, 0.8146, 0.5934], ["O", 0.3327, 0.0374, 0.6483], ["O", 0.6285, 0.7438, 0.5486], ["O", 0.8304, 0.9414, 0.7733], ["O", 0.3167, 0.2347, 0.5973], ["O", 0.9419, 0.1671, 0.9529], ["Ta", 0.5267, 0.9065, 0.7339], ["Ta", 0.0763, 0.1441, 0.5561], ["Ta", 0.3352, 0.6632, 0.9271], ["O", 0.8839, 0.3619, 0.6015], ["O", 0.1459, 0.2044, 0.8913], ["O", 0.3052, 0.0864, 0.8734], ["Ta", 0.0333, 0.3153, 0.7694], ["O", 0.4417, 0.0741, 0.9383], ["O", 0.1943, 0.928, 0.8699], ["Ta", 0.2703, 0.3431, 0.5607], ["O", 0.1172, 0.2244, 0.7385], ["O", 0.0608, 0.8889, 0.9647], ["Ta", 0.8686, 0.6948, 0.5956], ["Ta", 0.0017, 0.5972, 0.7981], ["O", 0.0204, 0.033, 0.8458], ["O", 0.9802, 0.9971, 0.5385], ["O", 0.6473, 0.1605, 0.7951], ["O", 0.7613, 0.0132, 0.5493], ["O", 0.6601, 0.6011, 0.491], ["Ta", 0.8781, 0.9695, 0.5751], ["O", 0.0035, 0.6608, 0.5902], ["O", 0.2564, 0.343, 0.9525], ["O", 0.4411, 0.7965, 0.6078], ["O", 0.9, 0.2312, 0.6659], ["Ta", 0.6549, 0.2121, 0.9232], ["Ta", 0.7875, 0.1922, 0.7975], ["O", 0.8893, 0.966, 0.9831], ["O", 0.867, 0.7743, 0.9406], ["O", 0.8407, 0.8293, 0.5799], ["O", 0.4694, 0.6049, 0.9417], ["O", 0.3684, 0.7917, 0.8461], ["O", 0.7974, 0.8151, 0.7027], ["O", 0.8064, 0.6656, 0.6428], ["O", 0.19, 0.6483, 0.6135], ["Ta", 0.0022, 0.03, 0.6505], ["O", 0.5884, 0.5268, 0.7625], ["O", 0.0869, 0.0253, 0.916], ["O", 0.5261, 0.5248, 0.5324], ["O", 0.2024, 0.7818, 0.8045], ["Ta", 0.7978, 0.9458, 0.7212], ["O", 0.5846, 0.3186, 0.9521], ["Ta", 0.4586, 0.548, 0.6846], ["O", 0.0343, 0.1457, 0.6167], ["O", 0.3636, 0.8781, 0.5113], ["O", 0.8594, 0.063, 0.6168], ["O", 0.5973, 0.3266, 0.8676], ["Ta", 0.2296, 0.1594, 0.7639], ["O", 0.1296, 0.0065, 0.6715], ["O", 0.1375, 0.2678, 0.5632], ["Ta", 0.7287, 0.373, 0.6131], ["O", 0.2047, 0.4697, 0.569], ["O", 0.9554, 0.6695, 0.8388], ["Ta", 0.4501, 0.3375, 0.8628], ["Ta", 0.4491, 0.5262, 0.5847], ["O", 0.6955, 0.1305, 0.9641], ["O", 0.5539, 0.0412, 0.512], ["O", 0.9514, 0.2365, 0.7985], ["O", 0.5997, 0.119, 0.8879], ["O", 0.1691, 0.0415, 0.5727], ["O", 0.464, 0.9325, 0.8936], ["Ta", 0.6546, 0.5943, 0.549], ["O", 0.2812, 0.3681, 0.866], ["O", 0.2604, 0.9508, 0.9551], ["O", 0.8734, 0.8621, 0.8581], ["Ta", 0.1258, 0.5958, 0.5637], ["O", 0.0518, 0.3633, 0.9402], ["O", 0.6598, 0.9771, 0.718], ["O", 0.1101, 0.1347, 0.5005], ["Ta", 0.1797, 0.3337, 0.9086], ["O", 0.711, 0.5084, 0.8285], ["O", 0.4457, 0.4227, 0.9838], ["O", 0.8717, 0.4363, 0.8785], ["O", 0.0387, 0.7964, 0.8934], ["O", 0.5352, 0.2492, 0.738], ["Ta", 0.8185, 0.3064, 0.7032], ["O", 0.9062, 0.008, 0.6929], ["O", 0.5827, 0.6144, 0.6771], ["O", 0.9497, 0.3557, 0.7287], ["Ta", 0.4021, 0.1302, 0.6123], ["Ta", 0.5439, 0.4757, 0.9433], ["O", 0.4602, 0.3985, 0.81], ["O", 0.3861, 0.6687, 0.7858], ["Ta", 0.1105, 0.816, 0.7663], ["O", 0.2854, 0.3104, 0.5094], ["O", 0.5178, 0.4144, 0.6948], ["O", 0.4264, 0.2375, 0.9013], ["O", 0.8144, 0.1931, 0.744], ["Ta", 0.2688, 0.9531, 0.6863], ["O", 0.7801, 0.4081, 0.6638], ["O", 0.4035, 0.9042, 0.707], ["Ta", 0.4511, 0.0953, 0.8803], ["O", 0.4197, 0.7823, 0.949], ["O", 0.1836, 0.0991, 0.81], ["Ta", 0.1893, 0.4441, 0.828], ["Ta", 0.2671, 0.9434, 0.5528], ["O", 0.6919, 0.2392, 0.6878], ["Ta", 0.2901, 0.674, 0.8241], ["O", 0.3605, 0.6296, 0.5779]]}, "definitions": "The barrier for holes is the channel's valence edge less the insulator's, and that for electrons is the insulator's conduction edge less the channel's. By our own rule, the glass's valence edge passes over one filled level for every 20 anions, which in oxides usually puts it 0.2 to 0.7 eV under the highest, and with nitrogen can put it further. Its conduction edge passes over up to as many empty levels that are spread over fewer than ten atoms.", "notes_on_the_results": {"caveats": ["The channel has next to no gap in this calculation, and any that the real one has would lower the barrier for electrons."]}, "run_times": ["r²SCAN and HSE06 on the channel's crystal in our DFT code (8 atoms): 59 s on 16 vCPUs (AMD EPYC).", "melt, quench and vibrations of the glass with PET-MAD, 6 runs (98 atoms): 900 to 1,981 s each on 4 vCPUs (AMD EPYC, Intel Xeon).", "r²SCAN relaxation of the glass in our DFT code, 6 runs (98 atoms): 135 to 507 s each on 16 vCPUs (AMD EPYC, Intel Xeon).", "levels of the glass in our DFT code, once with HSE06 and twice with dielectric-dependent PBE0, 6 runs (98 atoms): 205 to 414 s each on 16 vCPUs (AMD EPYC).", "melt and quench of the insulator on the channel with PET-MAD, 10 runs (268 atoms): 643 to 1,866 s each on 16 vCPUs (AMD EPYC, Intel Xeon).", "r²SCAN relaxation of the stack in our DFT code, 10 runs (268 atoms): 347 to 1,043 s each on 16 vCPUs (AMD EPYC, Intel Xeon)."]}